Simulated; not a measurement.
{"formula": "Y8Sn5Sb", "space_group": "I-4", "property": "barrier to an atom's migration", "of": {"atom": "Y", "mechanism": "interstitial", "path": "the easiest"}, "method": {"name": "r²SCAN in a supercell, on paths from nudged elastic bands in the learned potential PET-OMat", "program": "The DFT code, with UPET 0.3.1 and ASE 3.30 for the paths", "known_error": ""}, "notes": ["The barrier is the least energy, above the lowest form of one isolated interstitial, at which the hops that were found join into an endless path. The energy to make the interstitial, its binding to other defects, and zero-point motion are left out.", "The supercell has 56 atoms and repeats every 13.1 Å, with the crystal's lattice held. The interstitial is neutral, since the crystal is a metal.", "Each energy has its own size correction, for the strain between the defect and its periodic copies, which the potential finds in a cell of 280 atoms.", "The limiting hop is that of DFT's path, and needn't be the one that sets the potential's own barrier.", "PET-OMat takes no spins as input, and learned mostly from parallel ones.", "The search follows a limited number of forms and hops, and can miss a lower path.", "Fixed settings of the search for hops, unless a run says otherwise: BFGS relaxes the defect's forms to 0.015 eV/Å or for 150 steps, whichever comes first. Each hop is first relaxed halfway along, in up to 5 of the roomiest ways past the atoms in between. Only hops that may bear on a barrier, and a few more, get a band, by one of those ways. Another way gets one only if its middle lies below that band's top, so a lower way can be missed. A band starts with 5 to 9 images between its ends, and has springs of 1 eV/Å² and the improved tangent. FIRE moves it to 0.3 eV/Å or for 25 steps, and then, with its top image climbing and looser limits for the others, to 0.04 eV/Å or for 80 steps. A band that passes a resting place is split there. A top image that hasn't settled is then moved on its own, by BFGS. A hop is given up if its ends relax to other places, if over 0.12 eV/Å is left on its top image, or if an atom jumps over 2.2 Å between images. In a larger cell BFGS relaxes each form and saddle to 0.01 eV/Å or for 110 steps, with a saddle kept from moving along its unstable mode, or along its band if none is found. It counts as lost there if its fastest atom's distance to one of its 4 nearest neighbours changes by over 0.3 Å. Any band still running 120 minutes into the search is stopped, and so is any relaxation at 180 minutes.", "Fixed settings of the denser bands in PET-OMat: up to 12 hops that still have no saddle, and may decide the easiest path or the barrier that was asked for, get such bands from two starts, and keep the lower. Those have 7 to 35 images between their ends, whatever number the run has set, and springs of 5 eV/Å². FIRE moves them whole for up to 250 steps, and only then do their top images climb, by BFGS. They are given up 220 minutes into the search, and in this potential the search's other two limits on time are 180 minutes longer than usual.", "Fixed settings of DFT's correction of a hop: it takes up to 10 quasi-Newton steps, which start from the potential's force constants and move no atom over 0.2 Å. They end once the next is predicted to change the energy by under 0.02 eV, or 0.06 after the last that is allowed, and that change is added. A saddle whose first forces reach 0.15 eV/Å (rms) is also tested by a step off it, if any step is left.", "The values leave out spin–orbit coupling."], "caution": "The crystal's structure or ground state is in some doubt; see the notes after the results.", "values": {"barrier_eV": 1.05, "path_crosses_the_crystal": "in all three directions", "hops_calculated_in_DFT": [{"between": "form A and form C", "atoms_move_by_Å": [2.54, 2.52], "saddle_above_the_lowest_form_eV": 0.95}, {"between": "form A and form C", "atoms_move_by_Å": [2.58, 2.54], "saddle_above_the_lowest_form_eV": 1.05}, {"between": "form B and form C", "atoms_move_by_Å": [2.54, 2.53], "saddle_above_the_lowest_form_eV": 1.08}, {"between": "form C and form C", "atoms_move_by_Å": [2.58, 2.52], "saddle_above_the_lowest_form_eV": 1.15}, {"between": "form B and form C", "atoms_move_by_Å": [2.58, 2.54], "saddle_above_the_lowest_form_eV": 1.17}, {"between": "form C and form C", "atoms_move_by_Å": [2.58, 2.53], "saddle_above_the_lowest_form_eV": 1.22}], "energy_above_the_lowest_form_eV": {"form A": 0.0, "form B": 0.07, "form C": 0.15}, "neighbours_of_the_atom_that_moves_farthest": {"at_the_limiting_saddle": "1 Sb at 2.84 Å, 2 Sn at 2.95 to 2.99 Å and 4 Y at 2.95 to 3.42 Å", "nearest_other_atom_there": "Y at 3.56 Å", "nearest_Sb_there_had_they_not_moved": "2.51 Å", "nearest_Sb_when_it_is_on_its_lattice_site": "1 at 3.10 Å"}, "size_correction_in_the_barrier_eV": -0.12, "by_the_learned_potential_alone": {"barrier_eV": 1.02, "energies_along_the_limiting_hop_without_size_correction_eV": [0.0, 0.27, 0.83, 1.17, 0.86, 0.39, 0.15], "limiting_hop_bows_by_Å": 0.1}}, "structure": {"cell": {"a": 9.282, "c": 9.286}, "sites": [["Y", "8g", 0.0705, 0.1787, 0.3045], ["Y", "8g", 0.0713, 0.3197, 0.9439], ["Sn", "2a", 0, 0, 0], ["Sn", "8g", 0.1256, 0.2501, 0.6241], ["Sb", "2c", 0, 0.5, 0.25]], "relaxed_in": "r²SCAN", "starting_structure": "a calculated one from the Alexandria database"}, "ground_state": {"method": "r²SCAN", "program": "dft", "energy_above_hull_meV_per_atom": 21, "magnetic_order": "ferromagnetic", "kind_of_order_is_decided_in_this_method": false}, "notes_on_the_results": {"notes": ["The potential's own figures, the hops' lengths, the neighbours at the saddle and the size corrections come from structures that the learned potential PET-OMat relaxed and DFT didn't. The potential was trained on PBE.", "As the potential relaxes it, without DFT, the interstitial can rest in several forms. Form A is at (0.00, 0.00, 0.50), with 4 Sn at 2.93 Å and 4 Y at 2.93 Å. Form B, which is 0.02 eV higher, is at (0.50, 0.00, 0.25), with 4 Sn at 2.93 Å and 4 Y at 2.93 Å. Form C, which is 0.12 eV higher, is at (0.12, 0.75, 0.12), with 4 Y at 2.92 to 2.96 Å, 1 Sb at 2.93 Å and 3 Sn at 2.93 Å.", "For the limiting saddle and 1 of the other saddles, DFT's energy is that of a structure which the potential relaxed and DFT didn't, since DFT's forces on it were already small.", "The supercell's net moment is 4.6 μB with the interstitial at rest, and 6.5 at the saddle, where the moving Y has 0.3. Each was started from one pattern of spins, and other states of the spins or orbitals, which weren't searched, could shift the barrier.", "On the potential's interstitial and saddle, r²SCAN found forces of 0.07 eV/Å (rms). Relaxing the interstitial in r²SCAN moved atoms by up to 0.05 Å. That took 1 step for the interstitial.", "Of 33 candidate hops, the potential has a finished band for 12. With no correction for the cell's size, it has the limiting hop's top at 1.17 eV. The lowest hops that this calculation left to the potential are one from form C to form C, in which 2 atoms move together, by 4.34 and 2.53 Å, with its top at 1.67 eV; one from form B to form C, in which 2 atoms move together, by 4.34 and 2.55 Å, at 1.67 eV. Those with no finished band include one from form C to form C, in which 2 atoms move, by 4.34 and 2.58 Å, whose roughly relaxed middle lies at 1.40 eV.", "In the supercell the potential has 1.09 eV for the saddle that limits its own easiest path, and on the same structures, with no atom moved, a second potential, MACE-MPA-0, has 0.94 eV.", "The remaining notes are on the crystal's structure and ground state.", "The magnetic order is undecided, since no order with opposed spins was tried. DFT often gives a metal weak moments that the real one lacks, so this one's may not be real."]}, "run_times": {"this_property": ["The learned potential PET-OMat, relaxations and nudged elastic bands for an interstitial's hops, then single points of the smaller cell in MACE-MPA-0 (57 atoms, at least 12 paths, minima and saddles relaxed again with 281 atoms): 29 min on 16 vCPUs (AMD EPYC).", "The learned potential PET-OMat, finite-difference Hessian to precondition DFT's steps, 9 runs (57 atoms): 19 to 31 s each on 4 vCPUs, summing to 3.7 min.", "r²SCAN single point, 16 runs (57 atoms, 4×4×4 k-mesh, spin-polarised): 2.6 to 18 min each on 16 vCPUs, summing to 2.4 h.", "Together these used 46 vCPU-hours."]}}